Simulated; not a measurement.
{"material": "Cu2TiAl", "structure_type": "Heusler", "space_group": "Fm-3m (225)", "method": "Plane-wave PAW DFT, on a perfect, fully ordered crystal. r²SCAN, PBEsol and RPBE each relaxed it at 0 K within its space group, and searched its primitive cell for a lower electronic or magnetic state. Each keeps its own lattice. The main method is r²SCAN, whose lattice and moments any further method takes, with no such search. Spin–orbit coupling is left out unless it's named. Each film or square line is a flawless single crystal at 295 K, with the bulk's bands, and with walls that are assumed to scatter every electron diffusely. Grain boundaries, liners, surface states and confinement are left out, so the narrowest widths only show that model's limit. It's solved in the relaxation-time approximation, in which each state takes the transport time of the nearest patch of the Fermi surface in the bulk's full Boltzmann solution for scattering by phonons. A mean is over 192 evenly spread orientations, as for long grains in series.", "lab_check": "This model passed its lab check on elemental metals' films. With diffuse faces the main method differed from 16 measured rises in resistivity of thin single-crystal films, of 6 elemental metals and nearly all from one laboratory, by 39% on average (12 too low), where our limit for passing is 50%, and gave about half of the one magnet's. It differed from 12 less certain values by a factor of 1.5 on average. An earlier study of this model missed a stricter limit on more films. Lines are unchecked. No compound has a firm check.", "conventional_cell_by_method": {"r²SCAN": {"a_A": 5.9806}, "PBEsol": {"a_A": 5.9572}, "RPBE": {"a_A": 6.0898}}, "primitive_cell_in_r²SCAN": {"vectors_A": [[0.0, 2.9903, 2.9903], [2.9903, 0.0, 2.9903], [2.9903, 2.9903, 0.0]], "fractional_sites": [["Ti", 0.5, 0.5, 0.5], ["Al", 0.0, 0.0, 0.0], ["Cu", 0.25, 0.25, 0.25], ["Cu", 0.75, 0.75, 0.75]]}, "largest_difference_from_a_fuller_solution_on_the_Cartesian_axes_at_5_to_20_nm_percent": {"r²SCAN": 0.4, "PBEsol": 0.5, "RPBE": 0.5}, "widths_nm": [2, 3, 4, 5, 7, 10, 15, 20, 30, 50], "mean_resistivity_uohm_cm": {"r²SCAN": {"bulk": 15.5, "film": [42.5, 34.0, 29.5, 26.7, 23.5, 21.0, 19.0, 18.1, 17.1, 16.4], "line": [73.6, 54.1, 44.2, 38.3, 31.5, 26.4, 22.5, 20.6, 18.8, 17.4]}, "PBEsol": {"bulk": 16.3, "film": [43.0, 34.6, 30.1, 27.4, 24.1, 21.7, 19.7, 18.8, 17.9, 17.2], "line": [73.5, 54.3, 44.6, 38.7, 32.0, 27.0, 23.2, 21.3, 19.5, 18.1]}, "RPBE": {"bulk": 16.9, "film": [44.8, 36.0, 31.4, 28.5, 25.1, 22.5, 20.5, 19.5, 18.6, 17.9], "line": [76.6, 56.6, 46.4, 40.3, 33.3, 28.1, 24.1, 22.1, 20.3, 18.9]}}, "least_and_most_of_the_orientations_tried_in_r²SCAN_uohm_cm": {"film": {"5 nm": [22.6, 29.3], "10 nm": [19.3, 22.0], "20 nm": [17.4, 18.4]}, "line": {"5 nm": [29.7, 40.9], "10 nm": [23.0, 27.5], "20 nm": [19.3, 21.1]}}, "by_top_face_in_r²SCAN_uohm_cm": {"(001), with the current along [110]": {"film": {"5 nm": 23.6, "10 nm": 19.7, "20 nm": 17.6}, "line": {"5 nm": 40.2, "10 nm": 27.0, "20 nm": 20.7}}, "(001), with the current at right angles to [110]": {"film": {"5 nm": 23.6, "10 nm": 19.7, "20 nm": 17.6}, "line": {"5 nm": 40.2, "10 nm": 27.0, "20 nm": 20.7}}, "(110), with the current along [1-10]": {"film": {"5 nm": 28.5, "10 nm": 21.9, "20 nm": 18.4}, "line": {"5 nm": 40.2, "10 nm": 27.0, "20 nm": 20.7}}, "(110), with the current at right angles to [1-10]": {"film": {"5 nm": 22.6, "10 nm": 19.3, "20 nm": 17.4}, "line": {"5 nm": 29.7, "10 nm": 23.0, "20 nm": 19.3}}, "(111), with the current along [10-1]": {"film": {"5 nm": 29.3, "10 nm": 22.0, "20 nm": 18.4}, "line": {"5 nm": 40.9, "10 nm": 27.5, "20 nm": 21.0}}, "(111), with the current at right angles to [10-1]": {"film": {"5 nm": 29.3, "10 nm": 22.0, "20 nm": 18.4}, "line": {"5 nm": 38.6, "10 nm": 26.5, "20 nm": 20.6}}}, "mean_resistivity_of_a_10_nm_line": {"range_across_methods_as_percent_of_their_mean": 6.2, "over_copper's_in_the_same_functional": {"r²SCAN": 3.25, "PBEsol": 3.36, "RPBE": 3.24}}, "mean_resistivity_of_a_5_nm_line": {"range_across_methods_as_percent_of_their_mean": 5.2, "over_copper's_in_the_same_functional": {"r²SCAN": 2.64, "PBEsol": 2.7, "RPBE": 2.61}}, "run_times": ["r²SCAN relaxation of the crystal, with a search for lower electronic states, in the DFT code (4 atoms): 24 s on 32 vCPUs (AMD EPYC).", "PBEsol relaxation of the crystal, with a search for lower electronic states, in the DFT code (4 atoms): 15 s on 32 vCPUs (AMD EPYC).", "RPBE relaxation of the crystal, with a search for lower electronic states, in the DFT code (4 atoms): 17 s on 32 vCPUs (AMD EPYC).", "r²SCAN phonons and phonon-limited resistivity, in the DFT code (4 atoms): 220 s on 32 vCPUs (Intel Xeon).", "PBEsol phonons and phonon-limited resistivity, in the DFT code (4 atoms): 177 s on 32 vCPUs (Intel Xeon).", "RPBE phonons and phonon-limited resistivity, in the DFT code (4 atoms): 169 s on 32 vCPUs (AMD EPYC)."]}